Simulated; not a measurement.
{"material": "amorphous Ga₀.₅Si₀.₅O₁.₀₇N₀.₄₆ on InSb", "family": "amorphous insulators on silicon, germanium and other cubic channels", "design": {"channel": "InSb", "host": "Si", "guest": "Ga", "share": 0.5, "nitrogen": 0.3}, "what": "one cell of amorphous Ga₀.₅Si₀.₅O₁.₀₇N₀.₄₆", "formula": "Ga25N23O53Si25", "method": "Quenched from the melt with the learned potential PET-MAD, which also gave the vibrations, and relaxed with its cell in r²SCAN (our DFT code). The gap with vibrations is from one snapshot, so its difference from the gap at rest is noisy. A gap is at Γ. It passes over one filled level for every 20 anions, and up to as many empty ones that are spread over fewer than ten atoms. The optical permittivity is from r²SCAN in VASP.", "check_against_measurements": {"summary": "This method failed its check, against internal photoemission from one group on 12 channels and photoemission from seven groups on silicon. Between channels, a change in the insulator's conduction edge over the channel's valence edge was 0.68 eV off (root mean square), where 0.5 was allowed and predicting no change gives 0.70. A change of insulator was 0.69 eV off for electrons, against 0.64, and 0.87 for holes, against 0.92. Without silica, both were about twice as far off as predicting no change. Against internal photoemission, the conduction edges of insulators other than silica lay 0.5 eV too low on silicon, on average, and 0.5 eV too high on germanium. Barriers for holes were 0.7 eV too high on average, and Al₂O₃'s and HfO₂'s on silicon 0.9 to 2.3 eV too high. Nine of the alloy channels weren't compared, SiGe among them. The channel's gap, which the barrier for electrons subtracts, is unchecked, as are the density, the permittivity and the bonds.", "properties": {}}, "caveats": ["By our own rule, a cell is partly crystallised if its cations' strongest Bragg peak is over half a perfect crystal's. Glassy ones have 0.15 to 0.4 of it, and some lie between.", "The hybrid's gaps of these glasses can miss those of real films by about 2 eV either way. Silica's is 9.9 eV against a measured 8.9 (Afanas'ev and Stesmans, 2000)."], "quench_ps": 14.1, "partly_crystallised": false, "density_g_cm3": 3.276, "optical_permittivity_zz": 2.825, "gap_ev": {"r2scan": 2.976, "hse06": 3.974, "dielectric_dependent_pbe0": 5.66, "dielectric_dependent_pbe0_with_vibrations": 5.489}, "cations": {"Ga": {"anions_around": 4.0, "median_bond_angstrom": 1.89}, "Si": {"anions_around": 3.96, "median_bond_angstrom": 1.652}}, "largest_force_left_ev_angstrom": 0.054, "structure_from_learned_potential": {"lattice_angstrom": [[12.257, 0.0, 0.0], [0.0, 12.257, 0.0], [0.0, 0.0, 12.257]], "sites_fractional": [["Ga", 0.1361, 0.7454, 0.6839], ["Si", 0.0198, 0.6284, 0.2275], ["O", 0.2927, 0.4124, 0.6129], ["O", 0.6188, 0.6457, 0.6941], ["Si", 0.9087, 0.4648, 0.7655], ["Ga", 0.5216, 0.9434, 0.5572], ["O", 0.6592, 0.6187, 0.9182], ["Ga", 0.482, 0.0907, 0.3834], ["Si", 0.4169, 0.3074, 0.0892], ["O", 0.7833, 0.757, 0.5878], ["N", 0.33, 0.7561, 0.4479], ["N", 0.3434, 0.0131, 0.5557], ["Si", 0.0549, 0.9377, 0.5345], ["O", 0.2323, 0.486, 0.8075], ["Ga", 0.1558, 0.4788, 0.3607], ["N", 0.2967, 0.2482, 0.1382], ["Ga", 0.5652, 0.518, 0.1579], ["O", 0.5686, 0.0446, 0.9567], ["Ga", 0.2499, 0.1089, 0.4617], ["O", 0.2381, 0.3712, 0.3102], ["O", 0.0421, 0.7011, 0.899], ["N", 0.1371, 0.6132, 0.3045], ["Si", 0.659, 0.7072, 0.5794], ["O", 0.3185, 0.7649, 0.2029], ["N", 0.3957, 0.6627, 0.6543], ["O", 0.4194, 0.006, 0.1282], ["N", 0.2629, 0.5814, 0.0092], ["Si", 0.7507, 0.329, 0.2338], ["Ga", 0.2895, 0.8815, 0.5102], ["O", 0.3418, 0.0752, 0.3382], ["O", 0.9591, 0.742, 0.2667], ["Si", 0.0565, 0.9962, 0.7688], ["O", 0.1168, 0.0253, 0.4505], ["N", 0.0994, 0.4404, 0.495], ["O", 0.9529, 0.4895, 0.6454], ["Ga", 0.6906, 0.0983, 0.8926], ["Ga", 0.5139, 0.3777, 0.8294], ["O", 0.9963, 0.9075, 0.8469], ["N", 0.2709, 0.1756, 0.7561], ["Ga", 0.2357, 0.7292, 0.327], ["O", 0.5521, 0.0623, 0.6418], ["N", 0.4, 0.3442, 0.9465], ["Ga", 0.3104, 0.0245, 0.7139], ["Si", 0.9584, 0.7815, 0.8257], ["Si", 0.9682, 0.2975, 0.1142], ["O", 0.8449, 0.3499, 0.7603], ["O", 0.1598, 0.2962, 0.8911], ["Ga", 0.3474, 0.4969, 0.919], ["O", 0.6551, 0.3818, 0.8643], ["Ga", 0.8359, 0.5003, 0.129], ["N", 0.8299, 0.7631, 0.8729], ["Si", 0.7864, 0.6345, 0.8965], ["O", 0.4977, 0.2346, 0.3934], ["O", 0.6315, 0.8182, 0.9947], ["N", 0.2413, 0.2394, 0.5294], ["N", 0.4507, 0.5125, 0.7997], ["Si", 0.5952, 0.1833, 0.6607], ["O", 0.9254, 0.5362, 0.2423], ["Si", 0.4332, 0.7031, 0.524], ["O", 0.973, 0.9605, 0.2771], ["Ga", 0.3601, 0.6734, 0.0846], ["O", 0.8233, 0.5589, 0.797], ["N", 0.7042, 0.4316, 0.1623], ["O", 0.7007, 0.2726, 0.3386], ["Ga", 0.3573, 0.8251, 0.8471], ["Ga", 0.0011, 0.5559, 0.9826], ["O", 0.5875, 0.5796, 0.2894], ["Si", 0.4678, 0.084, 0.0261], ["Ga", 0.3115, 0.2264, 0.8999], ["O", 0.4876, 0.2689, 0.6989], ["O", 0.0096, 0.9978, 0.6422], ["O", 0.1827, 0.9612, 0.764], ["O", 0.4998, 0.2006, 0.0866], ["N", 0.5469, 0.7894, 0.5489], ["O", 0.5924, 0.4221, 0.4438], ["O", 0.0544, 0.6299, 0.0992], ["N", 0.9818, 0.7568, 0.6907], ["O", 0.5668, 0.9847, 0.4198], ["N", 0.0153, 0.4718, 0.8553], ["O", 0.9852, 0.1852, 0.0516], ["N", 0.8073, 0.0142, 0.9343], ["O", 0.8682, 0.281, 0.2074], ["Si", 0.5809, 0.5508, 0.4145], ["Si", 0.1308, 0.2124, 0.7802], ["N", 0.3035, 0.8078, 0.9899], ["Si", 0.1726, 0.3511, 0.5725], ["Si", 0.1267, 0.4076, 0.8141], ["Si", 0.0399, 0.5456, 0.5662], ["O", 0.4629, 0.4085, 0.1546], ["O", 0.9688, 0.6409, 0.5066], ["O", 0.8493, 0.5938, 0.0088], ["Si", 0.497, 0.6338, 0.7479], ["Si", 0.1922, 0.2826, 0.2261], ["O", 0.2369, 0.735, 0.7941], ["O", 0.488, 0.7231, 0.8556], ["O", 0.673, 0.6145, 0.4856], ["O", 0.7971, 0.2291, 0.9327], ["O", 0.1553, 0.8531, 0.5744], ["O", 0.1367, 0.8477, 0.3339], ["O", 0.3564, 0.0984, 0.9558], ["O", 0.464, 0.5893, 0.4626], ["O", 0.1584, 0.1655, 0.2862], ["Ga", 0.3096, 0.1048, 0.1916], ["Ga", 0.1061, 0.021, 0.2795], ["O", 0.2077, 0.9938, 0.1673], ["N", 0.9606, 0.8538, 0.4744], ["Si", 0.9158, 0.7512, 0.5658], ["N", 0.1085, 0.3264, 0.6985], ["Ga", 0.3049, 0.8911, 0.1154], ["O", 0.9338, 0.4093, 0.0515], ["Ga", 0.3457, 0.2632, 0.6423], ["Ga", 0.76, 0.8757, 0.9448], ["Si", 0.6073, 0.2937, 0.4349], ["Ga", 0.9173, 0.1243, 0.9338], ["N", 0.6817, 0.187, 0.766], ["N", 0.5071, 0.634, 0.0686], ["O", 0.4104, 0.9261, 0.7596], ["O", 0.6447, 0.2412, 0.5504], ["O", 0.1503, 0.6025, 0.6266], ["Ga", 0.1911, 0.7016, 0.9411], ["N", 0.0347, 0.1229, 0.821], ["Si", 0.7462, 0.2938, 0.8278], ["O", 0.0804, 0.3312, 0.176], ["Si", 0.0001, 0.8445, 0.3366], ["Ga", 0.2986, 0.5479, 0.6804], ["Si", 0.5714, 0.7037, 0.9693]]}, "structure_after_r2scan": {"lattice_angstrom": [[12.134, -0.231, 0.044], [-0.231, 12.41, 0.15], [0.044, 0.15, 12.175]], "sites_fractional": [["Ga", 0.1457, 0.7455, 0.6775], ["Si", 0.0236, 0.6243, 0.2328], ["O", 0.2964, 0.4139, 0.608], ["O", 0.6259, 0.6448, 0.6983], ["Si", 0.9116, 0.4646, 0.7712], ["Ga", 0.5698, 0.9374, 0.5462], ["O", 0.6594, 0.6154, 0.9234], ["Ga", 0.4453, 0.089, 0.4425], ["Si", 0.4116, 0.3079, 0.0882], ["O", 0.7923, 0.7487, 0.5898], ["N", 0.3392, 0.7744, 0.4491], ["N", 0.3271, 0.039, 0.547], ["Si", 0.0549, 0.9351, 0.5347], ["O", 0.2342, 0.486, 0.8056], ["Ga", 0.1594, 0.4775, 0.3579], ["N", 0.2894, 0.245, 0.1375], ["Ga", 0.5626, 0.5178, 0.1571], ["O", 0.5737, 0.0455, 0.9677], ["Ga", 0.2217, 0.1274, 0.4451], ["O", 0.2336, 0.3707, 0.3037], ["O", 0.0459, 0.6969, 0.8998], ["N", 0.1425, 0.6147, 0.3096], ["Si", 0.6677, 0.6996, 0.5804], ["O", 0.3174, 0.769, 0.2006], ["N", 0.4045, 0.6627, 0.6496], ["O", 0.4163, 0.0087, 0.1263], ["N", 0.2637, 0.5826, 0.0066], ["Si", 0.7272, 0.3226, 0.2317], ["Ga", 0.2978, 0.8993, 0.5062], ["O", 0.3327, 0.0865, 0.3399], ["O", 0.9618, 0.7341, 0.2691], ["Si", 0.0595, 0.9944, 0.7699], ["O", 0.104, 0.0244, 0.4438], ["N", 0.099, 0.4436, 0.4947], ["O", 0.9597, 0.4953, 0.652], ["Ga", 0.6949, 0.0932, 0.8934], ["Ga", 0.5151, 0.3799, 0.8286], ["O", 0.0015, 0.9012, 0.8487], ["N", 0.2726, 0.1821, 0.749], ["Ga", 0.2398, 0.7352, 0.3317], ["O", 0.5646, 0.0633, 0.6249], ["N", 0.3986, 0.3469, 0.9459], ["Ga", 0.3115, 0.0347, 0.7082], ["Si", 0.9652, 0.7763, 0.8255], ["Si", 0.9533, 0.2904, 0.1202], ["O", 0.846, 0.3502, 0.7611], ["O", 0.1615, 0.2928, 0.8911], ["Ga", 0.3478, 0.4977, 0.9201], ["O", 0.6557, 0.3739, 0.8664], ["Ga", 0.8358, 0.496, 0.1367], ["N", 0.8341, 0.7573, 0.8722], ["Si", 0.789, 0.6295, 0.9014], ["O", 0.4703, 0.2355, 0.4584], ["O", 0.6352, 0.816, 0.9886], ["N", 0.2278, 0.2463, 0.5261], ["N", 0.4538, 0.5125, 0.7991], ["Si", 0.6005, 0.1852, 0.6583], ["O", 0.9282, 0.5291, 0.2503], ["Si", 0.4402, 0.7121, 0.5197], ["O", 0.9707, 0.9482, 0.2689], ["Ga", 0.3588, 0.6772, 0.085], ["O", 0.8258, 0.5542, 0.8039], ["N", 0.6967, 0.4301, 0.1597], ["O", 0.6587, 0.271, 0.3332], ["Ga", 0.3631, 0.8316, 0.8417], ["Ga", 0.0049, 0.5517, 0.9876], ["O", 0.5965, 0.5775, 0.2873], ["Si", 0.4693, 0.0891, 0.0261], ["Ga", 0.3153, 0.228, 0.8923], ["O", 0.49, 0.2633, 0.6951], ["O", 0.0109, 0.9922, 0.6431], ["O", 0.1868, 0.965, 0.7646], ["O", 0.4956, 0.205, 0.087], ["N", 0.5659, 0.7882, 0.5449], ["O", 0.5736, 0.4248, 0.4479], ["O", 0.0583, 0.6254, 0.1034], ["N", 0.9909, 0.7527, 0.6903], ["O", 0.5478, 0.9948, 0.4133], ["N", 0.0177, 0.4674, 0.8626], ["O", 0.9747, 0.1817, 0.0577], ["N", 0.8117, 0.0093, 0.9268], ["O", 0.8445, 0.2715, 0.2098], ["Si", 0.5777, 0.5525, 0.4134], ["Si", 0.1335, 0.2135, 0.7773], ["N", 0.3084, 0.8098, 0.9867], ["Si", 0.1695, 0.3553, 0.5738], ["Si", 0.1271, 0.4051, 0.8172], ["Si", 0.0457, 0.5473, 0.5643], ["O", 0.4565, 0.4076, 0.1557], ["O", 0.9736, 0.6394, 0.5048], ["O", 0.8525, 0.5898, 0.0138], ["Si", 0.5006, 0.6344, 0.7478], ["Si", 0.1844, 0.2794, 0.2249], ["O", 0.2444, 0.7383, 0.7892], ["O", 0.4911, 0.7229, 0.8527], ["O", 0.6733, 0.6074, 0.4892], ["O", 0.7973, 0.2229, 0.9334], ["O", 0.162, 0.8602, 0.5719], ["O", 0.1396, 0.8481, 0.3327], ["O", 0.3645, 0.1025, 0.946], ["O", 0.4624, 0.6037, 0.4505], ["O", 0.1463, 0.1647, 0.2929], ["Ga", 0.3154, 0.1049, 0.1921], ["Ga", 0.1018, 0.0183, 0.2725], ["O", 0.2062, 0.9967, 0.1633], ["N", 0.9633, 0.8482, 0.4738], ["Si", 0.9242, 0.7448, 0.5663], ["N", 0.1059, 0.3289, 0.701], ["Ga", 0.3021, 0.894, 0.1112], ["O", 0.9261, 0.4038, 0.0586], ["Ga", 0.3517, 0.265, 0.6213], ["Ga", 0.7683, 0.8706, 0.9387], ["Si", 0.59, 0.2981, 0.448], ["Ga", 0.92, 0.1222, 0.9325], ["N", 0.6827, 0.1834, 0.7667], ["N", 0.5044, 0.6335, 0.0695], ["O", 0.4105, 0.9317, 0.7448], ["O", 0.6577, 0.2542, 0.5536], ["O", 0.1595, 0.6065, 0.6194], ["Ga", 0.1964, 0.7005, 0.9359], ["N", 0.038, 0.1189, 0.8204], ["Si", 0.7463, 0.2896, 0.8293], ["O", 0.0674, 0.3222, 0.1828], ["Si", 0.0022, 0.838, 0.3353], ["Ga", 0.3039, 0.5461, 0.6754], ["Si", 0.5728, 0.7017, 0.9682]]}, "run_times": ["r²SCAN and HSE06 on the channel's crystal in our DFT code (8 atoms): 59 s on 16 vCPUs (AMD EPYC).", "melt, quench and vibrations of the glass with PET-MAD, 6 runs (126 atoms): 2,041 to 3,072 s each on 4 vCPUs (AMD EPYC).", "r²SCAN relaxation of the glass in our DFT code, 6 runs (126 atoms): 145 to 223 s each on 16 vCPUs (AMD EPYC).", "levels of the glass in our DFT code, once with HSE06 and twice with dielectric-dependent PBE0, 6 runs (126 atoms): 369 to 1,123 s each on 16 vCPUs (AMD EPYC, Intel Xeon).", "melt and quench of the insulator on the channel with PET-MAD, 10 runs (315 atoms): 824 to 2,307 s each on 16 vCPUs (AMD EPYC, Intel Xeon).", "r²SCAN relaxation of the stack in our DFT code, 10 runs (315 atoms): 440 to 1,023 s each on 16 vCPUs (AMD EPYC, Intel Xeon)."]}